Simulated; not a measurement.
{"formula": "Li4MnSiO6", "space_group": "C2", "property": "magnetic ground state among collinear orders", "method": {"name": "r²SCAN+U (U = 1.7 eV on Mn)", "program": "dft", "known_error": "On oxides and halides with a U in our tests, it told rightly whether a magnet has a net moment or is an antiferromagnet in 158 of 184, missed measured ordered moments by 0.3 μB on average, and gave an order to 10 of 11 that really have none. Its competing phases and elements may have used any of our builds. Put on one zero, their energies agreed within 0.13 meV per atom in nine of ten, but about one magnetic run in fifty ended in another state."}, "notes": ["The moments are spins alone, and a site's is that within a sphere whose radius is about 0.4 of its atom's shortest bond.", "In our tests on oxides, the gap in r²SCAN with a U missed measured ones by 0.5 eV on average, and was about as often too wide as too narrow."], "caution": "Some of these results are doubtful; see the notes after them.", "structure": {"cell": {"a": 4.833, "b": 8.36, "c": 4.962, "beta": 109.33}, "sites": [["Li", "2a", 0, 0, 0], ["Li", "2a", 0, 0.3208, 0], ["Li", "2a", 0, 0.6613, 0], ["Li", "2b", 0, 0.1603, 0.5], ["Mn", "2b", 0, 0.4931, 0.5], ["Si", "2b", 0, 0.8276, 0.5], ["O", "4c", 0.2109, 0.6684, 0.7199], ["O", "4c", 0.233, 0.8377, 0.2844], ["O", "4c", 0.2432, 0.9749, 0.7183]], "relaxed_in": "r²SCAN+U (U = 1.7 eV on Mn)", "starting_structure": "a calculated one from the Open Quantum Materials Database"}, "values": {"magnetic_order": "antiferromagnetic", "kind_of_order_is_decided_in_this_method": false, "net_moment_μB_per_formula_unit": 0.0, "site_moments_μB": {"Mn": [2.61, -2.61]}, "list_of_orders": [{"order": "the ground state's order (spins opposed in none of the Mn–Mn pairs at 4.83 Å, all at 4.96 Å and all at 5.67 Å)", "energy_meV_per_magnetic_atom": -0.4}, {"order": "parallel spins", "energy_meV_per_magnetic_atom": 0}, {"order": "spins opposed in 1/3 of the Mn–Mn pairs at 4.83 Å, half at 4.96 Å and none at 5.67 Å", "energy_meV_per_magnetic_atom": 1.0}, {"order": "spins opposed in 2/3 of the Mn–Mn pairs at 4.83 Å, none at 4.96 Å and all at 5.67 Å", "energy_meV_per_magnetic_atom": 1.6}]}, "ground_state": {"method": "r²SCAN+U", "program": "dft", "energy_above_hull_meV_per_atom": 35}, "notes_on_the_results": {"notes": ["By their coarse meshes of k-points, the list's energies can be several meV off.", "The magnetic order is undecided, since the lowest states are too close to rank with confidence. One of them has a net moment of 3.0 μB per formula unit, and the values are for another. Spins are parallel out to 4.83 Å, and opposed in all of the Mn–Mn pairs at 4.96 Å and in all at 5.67 Å. The spins form alternating (001) layers, 4.7 Å apart.", "This is the lowest state found from eight collinear starts. The list's distances and energies, per Mn, are from rougher runs with fewer k-points, on the structure relaxed from parallel spins. With the full k-points, and relaxed only where that promised a gain, this state lies 0.4 meV per Mn below parallel spins. Relaxing this order promised next to no gain, so its structure is the one to which the parallel start relaxed. The gap depends on the order: in r²SCAN+U and on the same k-points, another state, with a net moment of 3.0 μB per formula unit, has a gap that is 0.23 eV narrower. The list leaves out further states, from +1.7 up."]}}